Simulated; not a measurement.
{"material": "amorphous Ti₀.₆Si₀.₄O₂ on 4H-SiC", "family": "amorphous insulators on GaN and silicon carbide", "design": {"channel": "4H-SiC", "host": "Ti", "guest": "Si", "share": 0.4, "nitrogen": 0}, "what": "one cell of amorphous Ti₀.₆Si₀.₄O₂", "formula": "Ti21O70Si14", "method": "Quenched from the melt with the learned potential PET-MAD, which also gave the vibrations, and relaxed with its cell in r²SCAN (our DFT code). The gap with vibrations is from one snapshot, so its difference from the gap at rest is noisy. A gap is at Γ. It passes over one filled level for every 20 anions, and up to as many empty ones that are spread over fewer than ten atoms. The optical permittivity is from r²SCAN in VASP.", "check_against_measurements": {"summary": "Barriers for holes were compared with 18 photoemission values from three groups, mostly of simple oxides on GaN. A change of insulator within one group's values was 0.63 eV off, against 1.03 eV for predicting no change, but among the metal oxides alone it was hardly better than predicting no change. Barriers for electrons failed the same check (1.6 eV off, no better than no change), and oxynitrides, the interface's own dipole and the other properties are unchecked.", "properties": {"barrier for holes": {"bar": "missed, with an error in a change of 0.63 eV, where 0.5 was allowed and predicting no change gives 1.03", "least_change_taken_as_resolved": "0.65 eV"}}, "failed": {"barrier for electrons": "an error in a change of 1.63 eV, against a bar of 0.50 and 1.60 for predicting no change"}}, "caveats": ["The hybrid's gaps of these glasses can miss those of real films by about 2 eV either way. Silica's is 9.9 eV against a measured 8.9 (Afanas'ev and Stesmans, 2000), and MgO's barriers on GaN are 2.3 eV for holes and 0.1 for electrons, against a measured 1.2 and 2.8 (Supardan and colleagues, 2019)."], "caution": "Some of these results are doubtful; see the notes after them.", "quench_ps": 13.8, "partly_crystallised": false, "density_g_cm3": 2.631, "optical_permittivity_zz": 3.096, "gap_ev": {"r2scan": 3.79, "hse06": 5.03, "dielectric_dependent_pbe0": 6.537, "dielectric_dependent_pbe0_with_vibrations": 6.335}, "cations": {"Si": {"anions_around": 4.0, "median_bond_angstrom": 1.618}, "Ti": {"anions_around": 4.952, "median_bond_angstrom": 1.867}}, "largest_force_left_ev_angstrom": 0.04, "structure_from_learned_potential": {"lattice_angstrom": [[11.699, 0.0, 0.0], [0.0, 11.699, 0.0], [0.0, 0.0, 11.699]], "sites_fractional": [["Si", 0.594, 0.1533, 0.2646], ["O", 0.1883, 0.9613, 0.4078], ["O", 0.8473, 0.3736, 0.752], ["Si", 0.9431, 0.377, 0.6504], ["O", 0.5928, 0.0385, 0.5366], ["O", 0.1429, 0.3035, 0.8963], ["O", 0.3423, 0.074, 0.5013], ["O", 0.5066, 0.2591, 0.927], ["O", 0.6004, 0.6187, 0.0522], ["O", 0.6889, 0.8338, 0.4515], ["O", 0.6843, 0.3965, 0.9497], ["O", 0.1702, 0.1308, 0.6168], ["O", 0.0274, 0.5331, 0.1571], ["O", 0.0785, 0.5308, 0.3768], ["Ti", 0.717, 0.9882, 0.4445], ["Si", 0.9151, 0.1687, 0.4789], ["Ti", 0.5989, 0.4116, 0.6095], ["O", 0.1944, 0.1643, 0.2933], ["Si", 0.8752, 0.6936, 0.7792], ["Ti", 0.9731, 0.0401, 0.0737], ["O", 0.3158, 0.9146, 0.6551], ["Si", 0.8346, 0.2447, 0.2359], ["Ti", 0.4093, 0.8567, 0.989], ["O", 0.3943, 0.69, 0.6636], ["O", 0.8592, 0.8234, 0.8264], ["O", 0.2812, 0.7524, 0.4875], ["O", 0.2866, 0.3767, 0.7455], ["Ti", 0.8147, 0.4481, 0.8851], ["O", 0.4019, 0.2142, 0.6397], ["O", 0.4133, 0.522, 0.1519], ["O", 0.4339, 0.0175, 0.964], ["O", 0.866, 0.9269, 0.3596], ["Ti", 0.196, 0.1297, 0.4478], ["Si", 0.1642, 0.403, 0.803], ["O", 0.3139, 0.5753, 0.3568], ["Ti", 0.6552, 0.7541, 0.1016], ["O", 0.6203, 0.27, 0.5593], ["O", 0.9999, 0.8779, 0.0037], ["O", 0.5112, 0.1401, 0.1545], ["Ti", 0.4408, 0.1533, 0.0191], ["Si", 0.1312, 0.6601, 0.8492], ["O", 0.8185, 0.0808, 0.521], ["Si", 0.8679, 0.8738, 0.9548], ["Ti", 0.3178, 0.9018, 0.4809], ["Ti", 0.2106, 0.4604, 0.3982], ["Ti", 0.0315, 0.9322, 0.3499], ["O", 0.512, 0.199, 0.3668], ["Ti", 0.3395, 0.6454, 0.2145], ["O", 0.6966, 0.2387, 0.2279], ["O", 0.4484, 0.7387, 0.25], ["Ti", 0.3665, 0.6258, 0.5224], ["Ti", 0.133, 0.8182, 0.0825], ["Si", 0.3326, 0.7927, 0.7319], ["Ti", 0.206, 0.2683, 0.1823], ["O", 0.7006, 0.5198, 0.5681], ["O", 0.9195, 0.4872, 0.571], ["O", 0.1755, 0.712, 0.2028], ["O", 0.7854, 0.7953, 0.0317], ["O", 0.8034, 0.5993, 0.8522], ["O", 0.8356, 0.6432, 0.4314], ["O", 0.1277, 0.7042, 0.979], ["O", 0.4118, 0.8284, 0.8384], ["O", 0.2099, 0.7466, 0.7748], ["O", 0.6566, 0.037, 0.3089], ["O", 0.0306, 0.7842, 0.376], ["O", 0.9055, 0.7087, 0.2223], ["O", 0.4542, 0.4446, 0.5555], ["O", 0.6809, 0.7535, 0.2586], ["Ti", 0.3255, 0.3624, 0.5988], ["O", 0.2368, 0.3028, 0.4768], ["O", 0.174, 0.529, 0.8561], ["O", 0.8347, 0.6866, 0.6482], ["O", 0.2589, 0.1165, 0.8317], ["O", 0.8475, 0.0095, 0.9793], ["O", 0.0279, 0.0932, 0.4407], ["O", 0.4684, 0.4824, 0.9367], ["O", 0.5098, 0.6579, 0.4596], ["O", 0.0863, 0.1072, 0.991], ["O", 0.0672, 0.3945, 0.707], ["O", 0.8998, 0.1418, 0.1665], ["O", 0.3841, 0.6894, 0.0284], ["O", 0.0083, 0.6595, 0.7878], ["O", 0.2531, 0.5063, 0.551], ["Si", 0.189, 0.1791, 0.9331], ["Ti", 0.8263, 0.7687, 0.3414], ["O", 0.0542, 0.9466, 0.1931], ["O", 0.2626, 0.8866, 0.051], ["O", 0.5755, 0.4017, 0.76], ["O", 0.0732, 0.3144, 0.124], ["Si", 0.5567, 0.3838, 0.8948], ["O", 0.8731, 0.2397, 0.3681], ["Ti", 0.5116, 0.1622, 0.5183], ["Si", 0.822, 0.5844, 0.5546], ["Ti", 0.5526, 0.7742, 0.3752], ["Si", 0.9767, 0.4146, 0.1118], ["O", 0.5496, 0.8532, 0.0591], ["O", 0.2492, 0.3869, 0.2596], ["O", 0.2821, 0.2039, 0.0423], ["O", 0.8688, 0.3684, 0.1853], ["Si", 0.4684, 0.5772, 0.0365], ["O", 0.9455, 0.2605, 0.5773], ["O", 0.4545, 0.89, 0.4138], ["Ti", 0.297, 0.0909, 0.6776], ["Ti", 0.0417, 0.6425, 0.2693], ["O", 0.934, 0.4279, 0.9801]]}, "structure_after_r2scan": {"lattice_angstrom": [[11.516, 0.04, 0.019], [0.04, 11.455, 0.031], [0.019, 0.031, 12.05]], "sites_fractional": [["Si", 0.5892, 0.1615, 0.2646], ["O", 0.182, 0.9571, 0.4126], ["O", 0.8534, 0.369, 0.7561], ["Si", 0.9471, 0.3775, 0.655], ["O", 0.5843, 0.0378, 0.5282], ["O", 0.1525, 0.3055, 0.8995], ["O", 0.3405, 0.0747, 0.4972], ["O", 0.5044, 0.2581, 0.9244], ["O", 0.6006, 0.6082, 0.0642], ["O", 0.6875, 0.8348, 0.4486], ["O", 0.6862, 0.3921, 0.9458], ["O", 0.1655, 0.1249, 0.6148], ["O", 0.0445, 0.5308, 0.1433], ["O", 0.0722, 0.5214, 0.3664], ["Ti", 0.7135, 0.992, 0.4404], ["Si", 0.9098, 0.1762, 0.4757], ["Ti", 0.5963, 0.4118, 0.6125], ["O", 0.203, 0.1571, 0.2942], ["Si", 0.8708, 0.7007, 0.7888], ["Ti", 0.9691, 0.0457, 0.0779], ["O", 0.324, 0.9133, 0.6508], ["Si", 0.8312, 0.2536, 0.2387], ["Ti", 0.4151, 0.8548, 0.9819], ["O", 0.4022, 0.6872, 0.6583], ["O", 0.8479, 0.8294, 0.8414], ["O", 0.2757, 0.7495, 0.4914], ["O", 0.2938, 0.3853, 0.7454], ["Ti", 0.8211, 0.4418, 0.8875], ["O", 0.3953, 0.2146, 0.636], ["O", 0.4007, 0.5165, 0.1413], ["O", 0.4477, 0.0176, 0.9568], ["O", 0.8644, 0.9313, 0.3559], ["Ti", 0.1935, 0.1323, 0.4471], ["Si", 0.1687, 0.4026, 0.8041], ["O", 0.3148, 0.5726, 0.3556], ["Ti", 0.6539, 0.7472, 0.1119], ["O", 0.6172, 0.2713, 0.5564], ["O", 0.9961, 0.8776, 0.0144], ["O", 0.5062, 0.1434, 0.1577], ["Ti", 0.4467, 0.151, 0.0192], ["Si", 0.134, 0.6678, 0.8469], ["O", 0.8153, 0.0839, 0.5182], ["Si", 0.8621, 0.8733, 0.9679], ["Ti", 0.3168, 0.9009, 0.4802], ["Ti", 0.2089, 0.4549, 0.3939], ["Ti", 0.0295, 0.9372, 0.3426], ["O", 0.5063, 0.2069, 0.3652], ["Ti", 0.3372, 0.639, 0.2165], ["O", 0.6911, 0.2512, 0.2276], ["O", 0.4548, 0.7289, 0.2438], ["Ti", 0.3678, 0.6237, 0.5221], ["Ti", 0.1409, 0.8216, 0.0791], ["Si", 0.343, 0.792, 0.7289], ["Ti", 0.2153, 0.2593, 0.1836], ["O", 0.7024, 0.5209, 0.5772], ["O", 0.9274, 0.4997, 0.5902], ["O", 0.179, 0.7154, 0.1972], ["O", 0.7882, 0.7863, 0.0447], ["O", 0.8087, 0.5967, 0.8591], ["O", 0.838, 0.6529, 0.4512], ["O", 0.1377, 0.7128, 0.9729], ["O", 0.4217, 0.8277, 0.833], ["O", 0.2176, 0.7474, 0.7709], ["O", 0.6553, 0.0434, 0.308], ["O", 0.0214, 0.782, 0.3591], ["O", 0.8923, 0.6767, 0.2325], ["O", 0.4489, 0.4473, 0.559], ["O", 0.6833, 0.7544, 0.2636], ["Ti", 0.3172, 0.3657, 0.6], ["O", 0.2306, 0.3002, 0.4749], ["O", 0.1669, 0.5312, 0.8543], ["O", 0.8255, 0.6958, 0.6628], ["O", 0.2549, 0.1115, 0.8284], ["O", 0.8384, 0.0109, 0.9934], ["O", 0.0247, 0.1019, 0.4337], ["O", 0.4702, 0.4853, 0.9322], ["O", 0.5112, 0.6534, 0.4546], ["O", 0.081, 0.106, 0.9864], ["O", 0.076, 0.3811, 0.7068], ["O", 0.8959, 0.1467, 0.1726], ["O", 0.3877, 0.6915, 0.0196], ["O", 0.0084, 0.6775, 0.7906], ["O", 0.245, 0.5067, 0.5439], ["Si", 0.1905, 0.1742, 0.9326], ["Ti", 0.8322, 0.7664, 0.3481], ["O", 0.0571, 0.955, 0.1929], ["O", 0.2696, 0.8963, 0.0465], ["O", 0.5751, 0.3976, 0.759], ["O", 0.0788, 0.3038, 0.127], ["Si", 0.5578, 0.383, 0.8907], ["O", 0.8639, 0.249, 0.3689], ["Ti", 0.5037, 0.1655, 0.5124], ["Si", 0.8225, 0.5927, 0.5706], ["Ti", 0.5518, 0.7722, 0.3702], ["Si", 0.9845, 0.4101, 0.1097], ["O", 0.5522, 0.8502, 0.0605], ["O", 0.2533, 0.381, 0.2613], ["O", 0.2836, 0.1926, 0.0399], ["O", 0.8749, 0.3769, 0.1882], ["Si", 0.4671, 0.5747, 0.0347], ["O", 0.9419, 0.2685, 0.5715], ["O", 0.4483, 0.8899, 0.4016], ["Ti", 0.2933, 0.0882, 0.6772], ["Ti", 0.0399, 0.6344, 0.2601], ["O", 0.9396, 0.4157, 0.9821]]}, "notes_on_the_results": {"known_limit": "Against 12 measured cases on GaN and SiC, ten of this method's conduction edges were within about 0.8 eV, as often high as low. MgO's was about 3 eV too low, and that of an oxide of Al and Ti 1.5 eV too high. So a change in the barrier for electrons between insulators was no better than predicting none. "}, "run_times": ["r²SCAN and HSE06 on the channel's crystal in our DFT code (8 atoms): 8 s on 16 vCPUs (Intel Xeon).", "melt, quench and vibrations of the glass with PET-MAD, 6 runs (105 atoms): 3,016 to 3,149 s each on 4 vCPUs (AMD EPYC).", "r²SCAN relaxation of the glass in our DFT code, 6 runs (105 atoms): 225 to 812 s each on 16 vCPUs (AMD EPYC, Intel Xeon).", "levels of the glass in our DFT code, once with HSE06 and twice with dielectric-dependent PBE0, 6 runs (105 atoms): 251 to 456 s each on 16 vCPUs (AMD EPYC, Intel Xeon).", "melt and quench of the insulator on the channel with PET-MAD, 10 runs (285 atoms): 754 to 2,300 s each on 16 vCPUs (AMD EPYC, Intel Xeon).", "r²SCAN relaxation of the stack in our DFT code, 10 runs (381 atoms): 159 to 376 s each on 16 vCPUs (AMD EPYC, Intel Xeon)."]}